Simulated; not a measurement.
{"formula": "AgMnAuO4", "space_group": "Imma", "property": "Bader charges", "method": {"name": "r²SCAN+U (U = 1.7 eV on Mn), with Bader's analysis of the density", "program": "our DFT code", "known_error": "In our tests on over 100 crystals, our DFT code's and VASP's mean charges of an element differed by 0.01 e in the median, and by about 0.3 e at most, in perchlorates, where our DFT code's match a calculation with all the electrons."}, "notes": ["Sites are numbered by element in the order of the structure's list, and are given only where an element's atoms differ by 0.05 e or more.", "A Bader charge is not an oxidation state: in a salt it's usually smaller, and in an alloy it also counts how the atoms share the space.", "Our own script averages the atoms' charges, and gives any maximum of the density on a bond between two like atoms of a non-metal or metalloid to those atoms.", "The values leave out spin–orbit coupling.", "The remaining notes are on the crystal's structure and ground state.", "A non-collinear magnetic order, of which none was calculated, may be lower.", "In our tests on oxides, the gap in r²SCAN with a U missed measured ones by 0.5 eV on average, and was about as often too wide as too narrow.", "r²SCAN+U can choose the wrong magnetic order, or give one to a crystal that really has none."], "structure": {"cell": {"a": 5.666, "b": 6.003, "c": 10.383}, "sites": [["Ag", "4e", 0, 0.25, 0.6152], ["Mn", "4c", 0.25, 0.25, 0.25], ["Au", "4a", 0, 0, 0], ["O", "8h", 0, 0.0458, 0.2612], ["O", "8i", 0.2227, 0.25, 0.058]], "relaxed_in": "r²SCAN+U (U = 1.7 eV on Mn)", "starting_structure": "a calculated one from the Alexandria database"}, "values": {"mean_charges_e": {"Ag": 0.75, "Mn": 1.98, "Au": 1.14, "O": -0.97}, "charges_of_unlike_sites_e": {"O1": -1.06, "O2": -0.88}, "mean_basin_volumes_Å3": {"Ag": 19.5, "Mn": 6.8, "Au": 17.0, "O": 11.2}}, "ground_state": {"method": "r²SCAN+U", "program": "our DFT code", "energy_above_hull_meV_per_atom": 112, "magnetic_order": "antiferromagnetic"}, "run_times": {"this_property": ["Our DFT code, r²SCAN+U single point with Bader charges (14 atoms, 240 k-points, spin-polarised): 44 s on 16 vCPUs (AMD EPYC)."]}}